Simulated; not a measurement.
{"formula": "La8Zn2Ge", "space_group": "C2/m", "property": "electric field gradients and quadrupole couplings", "method": {"name": "r²SCAN", "program": "dft", "known_error": "In our tests on 74 crystals, 83 quadrupole couplings of various elements lay typically 10% from the measured ones, and within 25% four times in five, though small ones can be far off."}, "notes": ["The gradients are for atoms at rest. Vzz is the tensor's principal value of largest size. A coupling is the size of eQVzz/h, for the isotope's tabulated quadrupole moment Q (Stone, IAEA, INDC(NDS)-0833, 2021). A site's number counts its element's sites in the structure's order."], "caution": "Some of these results are doubtful; see the notes after them.", "structure": {"cell": {"a": 19.125, "b": 5.219, "c": 7.371, "beta": 112.45}, "sites": [["La", "4i", 0.0882, 0, 0.462], ["La", "4i", 0.1695, 0, 0.9949], ["La", "4i", 0.3005, 0, 0.6685], ["La", "4i", 0.4848, 0, 0.2244], ["Zn", "4i", 0.3322, 0, 0.2913], ["Ge", "2a", 0, 0, 0]], "relaxed_in": "r²SCAN", "starting_structure": "a calculated one from the Alexandria database"}, "values": {"sites": {"La1": {"Vzz_1e21_V_per_m2": -5.54, "asymmetry": 0.02, "Vzz_axis": "towards a neighbouring Ge", "isotope": "139La", "quadrupole_coupling_size_MHz": 27.6, "highest_NQR_line_MHz": 5.91}, "La2": {"Vzz_1e21_V_per_m2": -10.8, "asymmetry": 0.06, "Vzz_axis": "along a (towards a neighbouring Ge)", "isotope": "139La", "quadrupole_coupling_size_MHz": 53.5, "highest_NQR_line_MHz": 11.5}, "La3": {"Vzz_1e21_V_per_m2": -9.81, "asymmetry": 0.48, "Vzz_axis": "at 32° to its shortest bond (to Zn)", "isotope": "139La", "quadrupole_coupling_size_MHz": 48.8, "highest_NQR_line_MHz": 10.2}, "La4": {"Vzz_1e21_V_per_m2": -8.8, "asymmetry": 0.52, "Vzz_axis": "at 26° to its shortest bond (to Zn)", "isotope": "139La", "quadrupole_coupling_size_MHz": 43.8, "highest_NQR_line_MHz": 9.13}, "Zn": {"Vzz_1e21_V_per_m2": -2.34, "asymmetry": 0.67, "isotope": "67Zn", "quadrupole_coupling_size_MHz": 6.91, "highest_NQR_line_MHz": 1.93}, "Ge": {"Vzz_1e21_V_per_m2": 6.39, "asymmetry": 0.56, "isotope": "73Ge", "quadrupole_coupling_size_MHz": 30.3, "highest_NQR_line_MHz": 4.92}}}, "ground_state": {"method": "r²SCAN", "program": "dft", "energy_above_hull_meV_per_atom": 63, "magnetic_order": "none"}, "notes_on_the_results": {"notes": ["At Zn and Ge, a coarser mesh of k-points may change the gradient by up to a quarter, or by 0.04 × 10²¹ V/m² where it is small."]}, "run_times": {"this_property": ["r²SCAN single point with electric field gradients, 2 runs (11 atoms): 20 s (315 k-points) and 36 s (560 k-points) on 16 vCPUs (AMD EPYC)."]}}